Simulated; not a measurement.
{"formula": "C18H14O4", "space_group": "P-1", "property": "spin–orbit splittings at the band edges", "method": {"name": "r²SCAN with spin–orbit coupling", "program": "dft", "known_error": "In our tests on 11 semiconductors with no atom heavier than tellurium, r²SCAN's split-off energies were typically 5% under the measured ones (in Carrier and Wei, arXiv:cond-mat/0403409), while its gaps are usually too narrow, and its spin splittings have had only one test against measurement (Sakano et al., arXiv:1205.3005)."}, "notes": ["The bands, and so the gap, were made self-consistent with spin–orbit coupling, with no atom moved.", "The crystal has an inversion, which with time reversal keeps every level twofold, so no band's spins are split.", "Coordinates of k are in the reciprocal axes of the conventional cell."], "caution": "The crystal's structure or ground state is in some doubt; see the notes after the results.", "values": {"r²SCAN_gap_without_the_coupling_eV": 1.78, "r²SCAN_gap_with_the_coupling_eV": 1.78, "valence_top_at": "zone-boundary point k = (0.5, 0, 0.5)", "conduction_bottom_at": "near k = (0.54, 0.29, 0.12)", "valence_spin_splitting_meV": 0, "valence_spin_splitting_coefficient_α_eV_Å": 0, "conduction_spin_splitting_meV": 0, "conduction_spin_splitting_coefficient_α_eV_Å": 0}, "structure": {"cell": {"a": 5.651, "b": 6.655, "c": 17.713, "alpha": 91.24, "beta": 83.8, "gamma": 78.8}, "sites": [["C", "2i", 0.0133, 0.3091, 0.1851], ["C", "2i", 0.0408, 0.1196, 0.2272], ["C", "2i", 0.0635, 0.1038, 0.695], ["C", "2i", 0.1, 0.4007, 0.6186], ["C", "2i", 0.1051, 0.212, 0.4261], ["C", "2i", 0.1362, 0.7025, 0.5489], ["C", "2i", 0.1295, 0.1524, 0.0528], ["C", "2i", 0.1426, 0.5118, 0.3549], ["C", "2i", 0.1712, 0.8152, 0.2756], ["C", "2i", 0.2037, 0.2831, 0.1148], ["C", "2i", 0.2167, 0.1946, 0.6405], ["C", "2i", 0.2181, 0.4952, 0.0856], ["C", "2i", 0.2374, 0.509, 0.5712], ["C", "2i", 0.2409, 0.962, 0.2241], ["C", "2i", 0.2435, 0.3179, 0.3778], ["C", "2i", 0.2938, 0.6158, 0.3], ["C", "2i", 0.4516, 0.1791, 0.1378], ["C", "2i", 0.4593, 0.9722, 0.1724], ["H", "2i", 0.0423, 0.7708, 0.9655], ["H", "2i", 0.0359, 0.4354, 0.2227], ["H", "2i", 0.0364, 0.5821, 0.0796], ["H", "2i", 0.1063, 0.002, 0.0725], ["H", "2i", 0.1702, 0.6452, 0.8305], ["H", "2i", 0.1883, 0.0617, 0.443], ["H", "2i", 0.2466, 0.7865, 0.5127], ["H", "2i", 0.2652, 0.1302, 0.0029], ["H", "2i", 0.3016, 0.5825, 0.1246], ["H", "2i", 0.3264, 0.4814, 0.0301], ["H", "2i", 0.4248, 0.4389, 0.5531], ["H", "2i", 0.4297, 0.2495, 0.3572], ["H", "2i", 0.4078, 0.8389, 0.9106], ["H", "2i", 0.5007, 0.2783, 0.1815], ["O", "2i", 0.144, 0.919, 0.724], ["O", "2i", 0.3668, 0.169, 0.8411], ["O", "2i", 0.4225, 0.1089, 0.6146], ["O", "2i", 0.502, 0.5351, 0.2759]], "relaxed_in": "r²SCAN+rVV10", "starting_structure": "a measured one from the Crystallography Open Database"}, "ground_state": {"method": "r²SCAN+rVV10", "program": "dft", "energy_above_hull_meV_per_atom": 213, "magnetic_order": "none"}, "notes_on_the_results": {"notes": ["Without the coupling, neither edge is a threefold level that lies clear of the other bands, so no split-off energy is given.", "The remaining notes are on the crystal's structure and ground state.", "Its volume ends 7% smaller than in the measured structure from which it began. The calculation leaves out thermal and zero-point expansion.", "In our tests on crystals of molecules, so narrow a gap in r²SCAN+rVV10 was typically 25 to 40% narrower than HSE06's, which may itself be too narrow."]}, "run_times": {"this_property": ["r²SCAN single point, 2 runs (72 atoms): 10 s (16 k-points) and 37 s (70 k-points) on 16 vCPUs (Intel Xeon).", "r²SCAN single point with band energies, 3 runs (72 atoms, 16 k-points): from 22 s (bands at 15 k-points) to 32 s (bands at 54 k-points) on 16 vCPUs (Intel Xeon), summing to 79 s.", "r²SCAN+SOC single point with band energies (72 atoms, 16 k-points, with a search for the band edges over many further k-points): 66 s on 16 vCPUs (Intel Xeon).", "Together these used 51 vCPU-minutes."]}}